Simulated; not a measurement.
{"formula": "TlBiS2", "space_group": "R-3m", "property": "relaxed structure and ground state", "method": {"name": "PBE", "program": "VASP 6.6.1", "in_general": "The crystal is relaxed with density functional theory in VASP, a plane-wave PAW code, using PBE, a GGA functional, with spin. DFT starts from a learned potential's guess (PET-MAD or PET-OMat) where that lies near the starting structure, and from the starting structure too where the guess goes far. A few collinear magnetic orders are tried wherever a moment survives, and the relaxation keeps the starting symmetry unless such an order lowers it. All this is at 0 K, for perfectly ordered crystals, without zero-point energy, spin–orbit coupling, a Hubbard U or long-range dispersion forces. VASP gives the energies, forces and stresses, and our own optimiser moves the atoms and the cell, with the stress corrected for the finite cutoff.", "caveats": ["Spin–orbit coupling, which is left out, may narrow or close this gap. In our tests on 266 insulators with bismuth, pooled over methods from PBE and r²SCAN to hybrids and G₀W₀, it took 0.45 eV off the gap in the median, and up to 1.7."]}, "structure": {"cell": {"a": 4.159, "c": 22.343}, "sites": [["Tl", "3a", 0, 0, 0], ["Bi", "3b", 0, 0, 0.5], ["S", "6c", 0, 0, 0.2368]], "relaxed_in": "PBE", "starting_structure": "a measured one from the Crystallography Open Database", "before_relaxation": {"space_group": "R-3m", "cell": {"a": 4.104, "c": 21.872}, "sites": [["Tl", "3a", 0, 0, 0], ["Bi", "3b", 0, 0, 0.5], ["S", "6c", 0, 0, 0.2376]]}}, "values": {"volume_Å3_per_atom": 27.89, "density_g_per_cm3": 7.11, "formation_energy_eV_per_atom": -0.42, "band_gap_eV": 0.51, "least_direct_gap_eV": 0.51, "magnetic_order": "none"}, "measured": ["Measured at 295 K: a = 4.104 Å and c = 21.872 Å (Teske and Bensch, Acta Crystallographica E, 2006; COD 2209681). The relaxed volume is 4.9% larger. In the measured cell, the relaxed fractional coordinates put every atom within 0.02 Å of its measured place."], "notes_on_the_results": {"notes": ["Relaxed TlBiS₂: space group R-3m, 4 atoms in the primitive cell, 27.89 Å³ per atom, 7.11 g/cm³", "Neighbours: Tl has 6 S at 3.23 Å [TlS₆ octahedron, angles 80 to 100°]. Bi has 6 S at 2.87 Å [BiS₆ octahedron]. S has 3 Bi at 2.87 Å and 3 Tl at 3.23 Å.", "Formation energy: −0.420 eV per atom, from hcp Tl (space group P6_3/mmc), rhombohedral Bi (space group R-3m) and orthorhombic S₈ (space group Fddd).", "Magnetism: no moments survive from a start with parallel spins.", "Band gap (PBE): 0.51 eV, direct, at Γ. Spin–orbit coupling, which is left out, may narrow or close this gap. In our tests on 266 insulators with bismuth, pooled over methods from PBE and r²SCAN to hybrids and G₀W₀, it took 0.45 eV off the gap in the median, and up to 1.7."]}, "run_times": {"this_calculation": ["VASP, PBE single point (4 atoms, 49 k-points, spin-polarised, light settings): 17 s on 16 vCPUs (AMD EPYC).", "The learned potential PET-OMat, finite-difference Hessian to precondition DFT's relaxation, 2 runs (4 atoms): 8 to 11 s each on 4 vCPUs.", "VASP, PBE relaxation, 2 runs (4 atoms): 27 s (108 k-points, 3 steps) and 29 s (196 k-points, 2 steps) on 16 vCPUs.", "VASP, PBE single point with band energies (4 atoms, 196 k-points, bands at 164 k-points): 50 s on 16 vCPUs (AMD EPYC).", "Together these used 34 vCPU-minutes."]}}